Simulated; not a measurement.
{"formula": "CoAuSe2", "space_group": "R-3m", "property": "relaxed structure and formation energy", "method": {"name": "r²SCAN", "program": "our DFT code", "known_error": "On compounds other than oxides and halides in our tests, it missed measured formation enthalpies by 0.06 eV per atom and volumes by 1.6% on average. Its competing phases and elements may have used any of our builds. Put on one zero, their energies agreed within 0.13 meV per atom in nine of ten, but about one magnetic run in fifty ended in another state."}, "notes": ["A learned potential took the relaxation's first steps, and DFT finished it. No distortion of lower symmetry was looked for, except any that an order of spins or orbitals brings, so the crystal may be unstable against one.", "The values with spin–orbit coupling rest on a further run, with no atom moved. All the others leave it out. In our tests on six compounds, our DFT code and VASP differed by 0.01 eV per atom on average in the coupling's effect on the formation energy.", "The hull is built from a list of measured and predicted phases of these elements, in the same method. Most of those were relaxed by a learned potential and then loosely by DFT, which in a few left the potential's cell as it was.", "In our tests the cohesive energies of 22 transition metals missed by 0.4 eV per atom on average, and a compound carries its elements' errors in proportion.", "The formation energy is relative to ferromagnetic fcc Co (lower in r²SCAN than its usual form), fcc Au and trigonal Se."], "caution": "Some of these results are doubtful; see the notes after them.", "structure": {"cell": {"a": 3.539, "c": 21.808}, "sites": [["Co", "3a", 0, 0, 0], ["Au", "3b", 0, 0, 0.5], ["Se", "6c", 0, 0, 0.3885]], "relaxed_in": "r²SCAN", "before_relaxation": {"source": "a calculated one from the Alexandria database", "space_group": "C2/m", "cell": {"a": 14.817, "b": 3.56, "c": 6.17, "beta": 98.06}, "sites": [["Co", "2a", 0, 0, 0], ["Co", "2d", 0, 0.5, 0.5], ["Au", "4i", 0.2502, 0, 0.7207], ["Se", "4i", 0.0819, 0, 0.6919], ["Se", "4i", 0.4186, 0, 0.8038]]}}, "values": {"formation_energy_eV_per_atom": -0.261, "energy_above_hull_meV_per_atom": 0, "cohesive_energy_eV_per_atom": 3.56, "band_gap_eV": 0.0, "states_at_fermi_level_per_eV_per_atom": 0.05, "unenhanced_sommerfeld_coefficient_mJ_per_K2_per_mol_of_atoms": 0.11, "density_g_per_cm3": 8.72, "volume_Å3_per_atom": 19.71, "magnetic_order": "none", "formation_energy_with_spin_orbit_eV_per_atom": -0.25, "band_gap_with_spin_orbit_eV": 0.0, "states_at_fermi_level_with_spin_orbit_per_eV_per_atom": 0.08, "dimensions_of_bonding": 3, "is_polar": false, "nearest_neighbours_Å": {"Co–Se": 2.37, "Au–Se": 2.43}, "neighbours": {"Co": "6 Se at 2.37 Å [CoSe₆ octahedron, angles 83 to 97°]", "Au": "2 Se at 2.43 Å (180° apart)", "Se": "3 Co at 2.37 Å and 1 Au at 2.43 Å"}, "shortest_distances_of_other_pairs_Å": {"Co–Co": 3.54, "Au–Au": 3.54}, "lowest_mixture_of_other_formulas": [{"formula": "CoSe2", "space_group": "Pnnm", "share_of_atoms": 0.75, "formation_energy_eV_per_atom": -0.335, "structure_is_from": "the Materials Project"}, {"formula": "Au", "share_of_atoms": 0.25}], "energy_above_that_mixture_meV_per_atom": -10}, "notes_on_the_results": {"notes": ["The states at the Fermi level are averaged over about 0.1 eV. Its bands overlap so little that this average may be what gives it most of them, so they and the Sommerfeld coefficient are only rough.", "The crystal's relaxation began in space group C2/m with 8 atoms in the primitive cell, and ended within 0.03 Å of the higher symmetry of space group R-3m.", "Through its 6 Se, Co shares edges with 6 Co. That count leaves out Au.", "Another structure of this formula, one from Alexandria in space group P2_1/m, is level with the crystal, and has nearly the same volume.", "No lower state came from starting with parallel or opposed spins.", "Any gap is under 0.05 eV, as the valence and conduction bands touch or nearly do. They are at most 0.01 eV apart.", "With spin–orbit coupling it has no gap, as the valence and conduction bands overlap by at least 0.18 eV.", "Its bands, in r²SCAN, touch or overlap only slightly, and that functional can close a real gap."]}, "run_times": {"relaxation_and_ground_state": ["The learned potential PET-OMat, first guess at the structure, which DFT may not use (8 atoms): 12 s on 4 vCPUs (AMD EPYC).", "Our DFT code, r²SCAN single point, 21 runs: from 7 s (4 atoms, 400 k-points, light settings) to 39 s (8 atoms, 200 k-points, spin-polarised, light settings) on 4 vCPUs (Intel Xeon), summing to 7.3 min.", "Our DFT code, r²SCAN single point, 10 runs: from 10 s (8 atoms, 600 k-points) to 71 s (16 atoms, 120 k-points, spin-polarised, light settings) on 16 vCPUs (Intel Xeon), summing to 4.1 min.", "Our DFT code, r²SCAN relaxation, 3 runs: from 11 s (8 atoms, 120 k-points, 7 steps) to 19 s (8 atoms, 240 k-points, 5 steps) on 16 vCPUs (Intel Xeon), summing to 47 s.", "Our DFT code, r²SCAN relaxation, 2 runs (4 atoms, 2 steps): 5 s (256 k-points) and 10 s (578 k-points) on 4 vCPUs (Intel Xeon).", "Our DFT code, r²SCAN single point with band energies, 2 runs (4 atoms, 722 k-points): 13 s (bands at 14 k-points) and 27 s (bands at 269 k-points) on 4 vCPUs (Intel Xeon).", "Our DFT code, r²SCAN single point with band energies (4 atoms, 722 k-points, bands at 1,011 k-points): 15 s on 16 vCPUs (Intel Xeon).", "Our DFT code, r²SCAN single point with density of states (4 atoms, 2,048 k-points): 41 s on 4 vCPUs (Intel Xeon).", "Our DFT code, r²SCAN+SOC single point with density of states (4 atoms, 2,048 k-points): 18 s on 16 vCPUs (Intel Xeon).", "Our DFT code, r²SCAN+SOC single point with band energies (4 atoms, 2,048 k-points, bands at 11 k-points): 18 s on 16 vCPUs (Intel Xeon).", "Together these used 2.1 vCPU-hours."]}}